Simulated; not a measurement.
{"formula": "Na3B5O8S", "space_group": "P2_1/c", "property": "effective masses", "method": {"name": "r²SCAN without spin–orbit coupling or phonons, as the bare bands' conductivity masses, averaged over each edge's carriers at 300 K", "program": "The DFT code and BoltzTraP2 26.3.1", "known_error": "We have no test on bands as narrow as its holes', whose masses depend strongly on the functional, and whose real carriers often hop as small polarons, while in our tests the electrons' masses of 12 semiconductors were 8% off HSE06's."}, "notes": ["A carrier's mass is the harmonic mean over directions.", "The distance to the next band is the least at one k-point, among the states within 0.1 eV of the edge.", "Values are capped at 50 mₑ. A heavier mass is only rough, and the interpolation's noise can make it far too light.", "Coordinates of k are in the reciprocal axes of the conventional cell.", "The remaining notes are on the crystal's structure and ground state.", "The gap in r²SCAN is typically 20 to 30% too narrow, by our tests."], "values": {"electron_mass_mₑ": 0.57, "electron_masses_by_direction_mₑ": {"at 17° from [101]": 0.47, "along b": 0.59, "at 19° from [10−1]": 0.67}, "electron_density_of_states_mass_mₑ": 0.56, "effective_density_of_conduction_states_at_300_K_per_cm3": 1.1e+19, "conduction_bottom_at": "Γ", "distance_to_the_next_conduction_band_eV": 0.8, "hole_mass_mₑ": 5.8, "hole_masses_by_direction_mₑ": {"along b": 2.6, "along c": 8.0, "normal to the bc plane": "over 50"}, "hole_density_of_states_mass_mₑ": 10, "effective_density_of_valence_states_at_300_K_per_cm3": 8.4e+20, "valence_top_at": "near k = (0.06, 0.46, 0.06)", "distance_to_the_next_valence_band_eV": 0.0}, "structure": {"cell": {"a": 11.411, "b": 6.258, "c": 10.939, "beta": 93.94}, "sites": [["Na", "4e", 0.02, 0.2191, 0.3896], ["Na", "4e", 0.2134, 0.0778, 0.1458], ["Na", "4e", 0.4744, 0.1941, 0.1969], ["B", "4e", 0.1404, 0.6171, 0.3171], ["B", "4e", 0.2993, 0.5956, 0.1733], ["B", "4e", 0.3132, 0.1154, 0.8731], ["B", "4e", 0.3253, 0.0097, 0.4554], ["B", "4e", 0.38, 0.6575, 0.5226], ["O", "4e", 0.1868, 0.6808, 0.2104], ["O", "4e", 0.1906, 0.0473, 0.8856], ["O", "4e", 0.2788, 0.0454, 0.5642], ["O", "4e", 0.3212, 0.1507, 0.3605], ["O", "4e", 0.3636, 0.0239, 0.7678], ["O", "4e", 0.3694, 0.7107, 0.6419], ["O", "4e", 0.3799, 0.0528, 0.9905], ["O", "4e", 0.3812, 0.6838, 0.9344], ["S", "4e", 0.0105, 0.7462, 0.8657]], "relaxed_in": "r²SCAN", "starting_structure": "a measured one from the Crystallography Open Database"}, "ground_state": {"method": "r²SCAN", "program": "dft", "energy_above_hull_meV_per_atom": 3, "magnetic_order": "none"}, "notes_on_the_results": {"notes": ["Holes, whose edge lies at a point near k = (0.06, 0.46, 0.06): 2.58 mₑ along b, 8.03 along c and over 860 normal to the bc plane, with a harmonic mean of 5.84. Their density-of-states mass, with all bands and valleys, is 10.4 mₑ. At the edge's own wavevector, the next band lies 0.03 eV lower. Among the states within 0.1 eV of the edge, that vertical distance falls to zero."]}, "run_times": {"this_property": ["r²SCAN single point with band energies, 6 runs (68 atoms, 16 k-points): from 11 s (bands at 1 k-point) to 2.2 min (bands at 320 k-points) on 16 vCPUs (AMD EPYC), summing to 7.2 min.", "BoltzTraP2, band interpolation and Boltzmann transport (68 atoms, 6 bands, 420 irreducible k-points): 3 s on 4 vCPUs (Intel Xeon).", "Together these used 1.9 vCPU-hours."]}}